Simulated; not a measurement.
{"series": "Core levels of the products of the adsorption of GaMe3 on amorphous SiO₂", "what_changes": "how the surface is ended", "about": "These values are gathered from the members' own records, and the series may have further members that aren't given here. A pair of members is compared in the methods that have both. The methods disagree on it if two put it in opposite orders, each by more than any stated margin, and it's otherwise too close to tell if one is within that margin. Signs are counted likewise. A percentage is null where the mean size is within the margin. Agreement between methods doesn't show that they're right.", "quantities": [{"quantity": "Ga 2p3/2 binding energy from the clean face's vacuum level, in eV", "methods_and_checks": ["Plane-wave PAW DFT in VASP 6.6.1, as the difference of total energies with and without a core hole, corrected on a surface for the hole's periodic images. Each functional takes the same structure, which r²SCAN+rVV10 in our DFT code relaxed, mostly from a learned potential's proposal. Each element's binding energies are tied to one measured line, so the functionals' agreement on their size shows little, and it's their changes between members that test them. The runs have a frozen core, and on our test molecules r²SCAN's 2p shifts of Al, Si, P and S were on average 6 to 7% larger than all-electron PySCF's, by up to 0.6 eV, and some metals' were off by as large a share or more. A small shift whose initial- and final-state parts nearly cancel can be off by a larger one. A member with unlike atoms of an element gives the sort that its note names. Unless the quantity names an element, that atom can be of another element from one member to the next, as the one that binds comes first. Outside metals each face has its own zero, its vacuum level, so a change of binding energy between faces includes that of their potentials, and spectra wouldn't show it as it stands. Members can differ in their site and coverage, and their own records have the known errors."], "members": [{"member": "amorphous SiO₂ with 4.1 Si–CH₃ per nm²", "note": "2p3/2 of Ga in C2H6Ga, bonded to 2 C, and to O of the surface; its sort is unchecked against measurements", "r²SCAN": 1123.15, "HSE06": 1123.21, "PBEsol": 1122.98}, {"member": "dried amorphous SiO₂, with strained, exposed Si and 1.4 free OH per nm²", "note": "2p3/2 of Ga in C2H6Ga, bonded to 2 C, and to O of the surface; its sort is unchecked against measurements", "r²SCAN": 1123.66, "HSE06": 1123.71, "PBEsol": 1123.5}], "agreement": {"margin": 0.1, "all methods": {"on_each_member's_sign": {"agree": 2, "disagree": 0}, "on_each_pair's_order": {"agree": 1, "disagree": 0}}, "HSE06 against r²SCAN": {"on_each_member's_sign": {"agree": 2, "disagree": 0}, "on_each_pair's_order": {"agree": 1, "disagree": 0}, "mean_difference": 0.055, "mean_absolute_difference_as_percent_of_the_mean_size": 0.0, "mean_absolute_difference_in_changes_between_members_as_percent_of_their_mean_size": 2.0}, "PBEsol against r²SCAN": {"on_each_member's_sign": {"agree": 2, "disagree": 0}, "on_each_pair's_order": {"agree": 1, "disagree": 0}, "mean_difference": -0.165, "mean_absolute_difference_as_percent_of_the_mean_size": 0.0, "mean_absolute_difference_in_changes_between_members_as_percent_of_their_mean_size": 2.0}}}, {"quantity": "shift from free GaMe3's Ga bonded to 3 C, in eV", "methods_and_checks": ["Plane-wave PAW DFT in VASP 6.6.1, as the difference of total energies with and without a core hole, corrected on a surface for the hole's periodic images. Each functional takes the same structure, which r²SCAN+rVV10 in our DFT code relaxed, mostly from a learned potential's proposal. Each element's binding energies are tied to one measured line, so the functionals' agreement on their size shows little, and it's their changes between members that test them. The runs have a frozen core, and on our test molecules r²SCAN's 2p shifts of Al, Si, P and S were on average 6 to 7% larger than all-electron PySCF's, by up to 0.6 eV, and some metals' were off by as large a share or more. A small shift whose initial- and final-state parts nearly cancel can be off by a larger one. A member with unlike atoms of an element gives the sort that its note names. Unless the quantity names an element, that atom can be of another element from one member to the next, as the one that binds comes first. Outside metals each face has its own zero, its vacuum level, so a change of binding energy between faces includes that of their potentials, and spectra wouldn't show it as it stands. Members can differ in their site and coverage, and their own records have the known errors."], "members": [{"member": "amorphous SiO₂ with 4.1 Si–CH₃ per nm²", "note": "2p3/2 of Ga in C2H6Ga, bonded to 2 C, and to O of the surface; counted from free GaMe3's Ga bonded to 3 C; its sort is unchecked against measurements", "r²SCAN": 0.0, "HSE06": 0.05, "PBEsol": -0.09}, {"member": "dried amorphous SiO₂, with strained, exposed Si and 1.4 free OH per nm²", "note": "2p3/2 of Ga in C2H6Ga, bonded to 2 C, and to O of the surface; counted from free GaMe3's Ga bonded to 3 C; its sort is unchecked against measurements", "r²SCAN": 0.51, "HSE06": 0.55, "PBEsol": 0.43}], "agreement": {"margin": 0.1, "all methods": {"on_each_member's_sign": {"agree": 1, "disagree": 0, "too_close_to_tell": 1}, "on_each_pair's_order": {"agree": 1, "disagree": 0}}, "HSE06 against r²SCAN": {"on_each_member's_sign": {"agree": 1, "disagree": 0, "too_close_to_tell": 1}, "on_each_pair's_order": {"agree": 1, "disagree": 0}, "mean_difference": 0.045, "mean_absolute_difference_as_percent_of_the_mean_size": 17.6, "mean_absolute_difference_in_changes_between_members_as_percent_of_their_mean_size": 2.0}, "PBEsol against r²SCAN": {"on_each_member's_sign": {"agree": 1, "disagree": 0, "too_close_to_tell": 1}, "on_each_pair's_order": {"agree": 1, "disagree": 0}, "mean_difference": -0.085, "mean_absolute_difference_as_percent_of_the_mean_size": 33.3, "mean_absolute_difference_in_changes_between_members_as_percent_of_their_mean_size": 2.0}}}, {"quantity": "C 1s binding energy from the clean face's vacuum level, in eV", "methods_and_checks": ["Plane-wave PAW DFT in VASP 6.6.1, as the difference of total energies with and without a core hole, corrected on a surface for the hole's periodic images. Each functional takes the same structure, which r²SCAN+rVV10 in our DFT code relaxed, mostly from a learned potential's proposal. Each element's binding energies are tied to one measured line, so the functionals' agreement on their size shows little, and it's their changes between members that test them. The runs have a frozen core, and on our test molecules r²SCAN's 2p shifts of Al, Si, P and S were on average 6 to 7% larger than all-electron PySCF's, by up to 0.6 eV, and some metals' were off by as large a share or more. A small shift whose initial- and final-state parts nearly cancel can be off by a larger one. A member with unlike atoms of an element gives the sort that its note names. Unless the quantity names an element, that atom can be of another element from one member to the next, as the one that binds comes first. Outside metals each face has its own zero, its vacuum level, so a change of binding energy between faces includes that of their potentials, and spectra wouldn't show it as it stands. Members can differ in their site and coverage, and their own records have the known errors."], "members": [{"member": "amorphous SiO₂ with 4.1 Si–CH₃ per nm²", "note": "1s of C in CH3, bonded to 3 H, and to Si of the surface; its sort is unchecked against measurements", "r²SCAN": 289.28, "HSE06": 289.32, "PBEsol": 289.27}, {"member": "dried amorphous SiO₂, with strained, exposed Si and 1.4 free OH per nm²", "note": "1s of C in CH3, bonded to 3 H, and to Si of the surface; its sort is unchecked against measurements", "r²SCAN": 290.27, "HSE06": 290.33, "PBEsol": 290.29}], "agreement": {"margin": 0.1, "all methods": {"on_each_member's_sign": {"agree": 2, "disagree": 0}, "on_each_pair's_order": {"agree": 1, "disagree": 0}}, "HSE06 against r²SCAN": {"on_each_member's_sign": {"agree": 2, "disagree": 0}, "on_each_pair's_order": {"agree": 1, "disagree": 0}, "mean_difference": 0.05, "mean_absolute_difference_as_percent_of_the_mean_size": 0.0, "mean_absolute_difference_in_changes_between_members_as_percent_of_their_mean_size": 2.0}, "PBEsol against r²SCAN": {"on_each_member's_sign": {"agree": 2, "disagree": 0}, "on_each_pair's_order": {"agree": 1, "disagree": 0}, "mean_difference": 0.005, "mean_absolute_difference_as_percent_of_the_mean_size": 0.0, "mean_absolute_difference_in_changes_between_members_as_percent_of_their_mean_size": 3.0}}}, {"quantity": "shift from free GaMe3's C bonded to 3 H and Ga, in eV", "methods_and_checks": ["Plane-wave PAW DFT in VASP 6.6.1, as the difference of total energies with and without a core hole, corrected on a surface for the hole's periodic images. Each functional takes the same structure, which r²SCAN+rVV10 in our DFT code relaxed, mostly from a learned potential's proposal. Each element's binding energies are tied to one measured line, so the functionals' agreement on their size shows little, and it's their changes between members that test them. The runs have a frozen core, and on our test molecules r²SCAN's 2p shifts of Al, Si, P and S were on average 6 to 7% larger than all-electron PySCF's, by up to 0.6 eV, and some metals' were off by as large a share or more. A small shift whose initial- and final-state parts nearly cancel can be off by a larger one. A member with unlike atoms of an element gives the sort that its note names. Unless the quantity names an element, that atom can be of another element from one member to the next, as the one that binds comes first. Outside metals each face has its own zero, its vacuum level, so a change of binding energy between faces includes that of their potentials, and spectra wouldn't show it as it stands. Members can differ in their site and coverage, and their own records have the known errors."], "members": [{"member": "amorphous SiO₂ with 4.1 Si–CH₃ per nm²", "note": "1s of C in CH3, bonded to 3 H, and to Si of the surface; counted from free GaMe3's C bonded to 3 H and Ga; its sort is unchecked against measurements", "r²SCAN": -0.3, "HSE06": -0.27, "PBEsol": -0.41}, {"member": "dried amorphous SiO₂, with strained, exposed Si and 1.4 free OH per nm²", "note": "1s of C in CH3, bonded to 3 H, and to Si of the surface; counted from free GaMe3's C bonded to 3 H and Ga; its sort is unchecked against measurements", "r²SCAN": 0.7, "HSE06": 0.74, "PBEsol": 0.62}], "agreement": {"margin": 0.1, "all methods": {"on_each_member's_sign": {"agree": 2, "disagree": 0}, "on_each_pair's_order": {"agree": 1, "disagree": 0}}, "HSE06 against r²SCAN": {"on_each_member's_sign": {"agree": 2, "disagree": 0}, "on_each_pair's_order": {"agree": 1, "disagree": 0}, "mean_difference": 0.035, "mean_absolute_difference_as_percent_of_the_mean_size": 7.0, "mean_absolute_difference_in_changes_between_members_as_percent_of_their_mean_size": 1.0}, "PBEsol against r²SCAN": {"on_each_member's_sign": {"agree": 2, "disagree": 0}, "on_each_pair's_order": {"agree": 1, "disagree": 0}, "mean_difference": -0.095, "mean_absolute_difference_as_percent_of_the_mean_size": 19.0, "mean_absolute_difference_in_changes_between_members_as_percent_of_their_mean_size": 3.0}}}, {"quantity": "shift from the substrate's own line, of a surface atom that the species has changed, in eV", "methods_and_checks": ["Plane-wave PAW DFT in VASP 6.6.1, as the difference of total energies with and without a core hole, corrected on a surface for the hole's periodic images. Each functional takes the same structure, which r²SCAN+rVV10 in our DFT code relaxed, mostly from a learned potential's proposal. Each element's binding energies are tied to one measured line, so the functionals' agreement on their size shows little, and it's their changes between members that test them. The runs have a frozen core, and on our test molecules r²SCAN's 2p shifts of Al, Si, P and S were on average 6 to 7% larger than all-electron PySCF's, by up to 0.6 eV, and some metals' were off by as large a share or more. A small shift whose initial- and final-state parts nearly cancel can be off by a larger one. A member with unlike atoms of an element gives the sort that its note names. Unless the quantity names an element, that atom can be of another element from one member to the next, as the one that binds comes first. Outside metals each face has its own zero, its vacuum level, so a change of binding energy between faces includes that of their potentials, and spectra wouldn't show it as it stands. Members can differ in their site and coverage, and their own records have the known errors."], "members": [{"member": "amorphous SiO₂ with 4.1 Si–CH₃ per nm²", "note": "2p3/2 of surface Si bonded to 2 O and C, and to C of the species; its sort is unchecked against measurements", "r²SCAN": -1.27, "HSE06": -1.26, "PBEsol": -1.17}, {"member": "dried amorphous SiO₂, with strained, exposed Si and 1.4 free OH per nm²", "note": "2p3/2 of surface Si bonded to 3 O, and to C of the species; its sort is unchecked against measurements", "r²SCAN": -0.53, "HSE06": -0.52, "PBEsol": -0.47}], "agreement": {"margin": 0.1, "all methods": {"on_each_member's_sign": {"agree": 2, "disagree": 0}, "on_each_pair's_order": {"agree": 1, "disagree": 0}}, "HSE06 against r²SCAN": {"on_each_member's_sign": {"agree": 2, "disagree": 0}, "on_each_pair's_order": {"agree": 1, "disagree": 0}, "mean_difference": 0.01, "mean_absolute_difference_as_percent_of_the_mean_size": 1.1, "mean_absolute_difference_in_changes_between_members_as_percent_of_their_mean_size": 0.0}, "PBEsol against r²SCAN": {"on_each_member's_sign": {"agree": 2, "disagree": 0}, "on_each_pair's_order": {"agree": 1, "disagree": 0}, "mean_difference": 0.08, "mean_absolute_difference_as_percent_of_the_mean_size": 8.9, "mean_absolute_difference_in_changes_between_members_as_percent_of_their_mean_size": 5.4}}}]}